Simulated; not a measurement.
{"formula": "RbGeB3O7", "space_group": "Pna2_1", "property": "Raman spectrum", "method": {"name": "harmonic modes at Γ, from force constants, Born charges and Raman tensors by perturbation theory in r²SCAN, with Placzek's formula for a powder's areas at 532 nm and 300 K, off resonance", "program": "The DFT code, with our own scripts for the modes, their symmetries and their areas", "known_error": "In our tests on 40 insulators, half of 110 measured Raman lines were met within 1.4%, and nine in ten within 7%; the line of largest area was the one that is measured strongest in 8 of 10 crystals (whose spectra we took from memory), and no efficiency was set against a measured one."}, "notes": ["Strongest means of largest area. Widths aren't calculated, and a narrow line may stand taller.", "Only a few kinds of bond are examined in naming a mode's motion, so it may also stretch others.", "Stability away from Γ wasn't calculated.", "The remaining notes are on the crystal's structure and ground state.", "The gap in r²SCAN is typically 20 to 30% too narrow, by our tests."], "caution": "Some of these results are doubtful; see the notes after them.", "structure": {"cell": {"a": 9.402, "b": 9.477, "c": 6.974}, "sites": [["Rb", "4a", 0.0166, 0.1729, 0], ["Ge", "4a", 0.241, 0.6007, 0.0175], ["B", "4a", 0.026, 0.2756, 0.5524], ["B", "4a", 0.1506, 0.4254, 0.3113], ["B", "4a", 0.1763, 0.4829, 0.6427], ["O", "4a", 0.0616, 0.3187, 0.3554], ["O", "4a", 0.0861, 0.1353, 0.5916], ["O", "4a", 0.0846, 0.3799, 0.6922], ["O", "4a", 0.1273, 0.7374, 0.0771], ["O", "4a", 0.1916, 0.4385, 0.1229], ["O", "4a", 0.2037, 0.5151, 0.4503], ["O", "4a", 0.2511, 0.0669, 0.2691]], "relaxed_in": "r²SCAN", "starting_structure": "a measured one from the Crystallography Open Database"}, "values": {"lines_allowed_by_symmetry": 141, "strongest_line_cm-1": 437, "strongest_line_percent_of_area": 19, "strongest_line_efficiency_1e-9_per_cm_per_sr": 29, "total_efficiency_1e-9_per_cm_per_sr": 150, "lines": [{"frequency_cm-1": 42, "symmetry": "B2", "area_percent_of_strongest": null, "kinetic_energy_and_motion": "O 39%, Rb 37%, Ge 15%"}, {"frequency_cm-1": 51, "symmetry": "A1", "area_percent_of_strongest": 3, "kinetic_energy_and_motion": "Rb 97%"}, {"frequency_cm-1": 59, "symmetry": "B2", "area_percent_of_strongest": "<1", "kinetic_energy_and_motion": "Rb 83%"}, {"frequency_cm-1": 60, "symmetry": "A2", "area_percent_of_strongest": 9, "kinetic_energy_and_motion": "Rb 96%"}, {"frequency_cm-1": 60, "symmetry": "B1", "area_percent_of_strongest": "<1", "kinetic_energy_and_motion": "Rb 87%"}, {"frequency_cm-1": 66, "symmetry": "A1", "area_percent_of_strongest": 4, "kinetic_energy_and_motion": "Rb 57%, O 21%, Ge 19%"}, {"frequency_cm-1": 68, "symmetry": "A2", "area_percent_of_strongest": "<1", "kinetic_energy_and_motion": "O 36%, Rb 33%, Ge 22%"}, {"frequency_cm-1": 71, "symmetry": "B1", "area_percent_of_strongest": 2, "kinetic_energy_and_motion": "Rb 80%"}, {"frequency_cm-1": 73, "symmetry": "A2", "area_percent_of_strongest": 3, "kinetic_energy_and_motion": "Rb 96%"}, {"frequency_cm-1": 75, "symmetry": "A1", "area_percent_of_strongest": 31, "kinetic_energy_and_motion": "Rb 41%, O 34%, Ge 21%"}, {"frequency_cm-1": 81, "symmetry": "B2", "area_percent_of_strongest": "<1", "kinetic_energy_and_motion": "Rb 82%"}, {"frequency_cm-1": 88, "symmetry": "B1", "area_percent_of_strongest": "<1", "kinetic_energy_and_motion": "Rb 96%"}, {"frequency_cm-1": 89, "symmetry": "A2", "area_percent_of_strongest": "<1", "kinetic_energy_and_motion": "Rb 65%, O 19%"}, {"frequency_cm-1": 95, "symmetry": "B1", "area_percent_of_strongest": "<1", "kinetic_energy_and_motion": "O 60%, Ge 23%"}, {"frequency_cm-1": 101, "symmetry": "A1", "area_percent_of_strongest": "<1", "kinetic_energy_and_motion": "Rb 69%, O 15%"}, {"frequency_cm-1": 110, "symmetry": "B2", "area_percent_of_strongest": 2, "kinetic_energy_and_motion": "Rb 58%, O 23%"}, {"frequency_cm-1": 115, "symmetry": "A2", "area_percent_of_strongest": "<1", "kinetic_energy_and_motion": "O 75%"}, {"frequency_cm-1": 116, "symmetry": "B1", "area_percent_of_strongest": "<1", "kinetic_energy_and_motion": "O 81%; turns B₃O₇ groups"}, {"frequency_cm-1": 118, "symmetry": "A1", "area_percent_of_strongest": 6, "kinetic_energy_and_motion": "O 75%, B 18%"}, {"frequency_cm-1": 122, "symmetry": "B2", "area_percent_of_strongest": 16, "kinetic_energy_and_motion": "O 80%; turns B₃O₇ groups"}, {"frequency_cm-1": 129, "symmetry": "B2", "area_percent_of_strongest": 1, "kinetic_energy_and_motion": "O 68%, B 18%"}, {"frequency_cm-1": 129, "symmetry": "A1", "area_percent_of_strongest": 7, "kinetic_energy_and_motion": "O 64%, B 19%; shifts B₃O₇ groups"}, {"frequency_cm-1": 129, "symmetry": "B1", "area_percent_of_strongest": 4, "kinetic_energy_and_motion": "O 72%"}, {"frequency_cm-1": 134, "symmetry": "A2", "area_percent_of_strongest": 1, "kinetic_energy_and_motion": "O 75%, B 20%"}, {"frequency_cm-1": 140, "symmetry": "A2", "area_percent_of_strongest": 5, "kinetic_energy_and_motion": "O 60%, Ge 31%"}, {"frequency_cm-1": 149, "symmetry": "B1", "area_percent_of_strongest": "<1", "kinetic_energy_and_motion": "O 56%, Ge 36%"}, {"frequency_cm-1": 155, "symmetry": "A1", "area_percent_of_strongest": 6, "kinetic_energy_and_motion": "O 94%; bends B₃O₇ groups"}, {"frequency_cm-1": 170, "symmetry": "A2", "area_percent_of_strongest": "<1", "kinetic_energy_and_motion": "O 76%"}, {"frequency_cm-1": 170, "symmetry": "A2", "area_percent_of_strongest": 10, "kinetic_energy_and_motion": "O 83%; bends B₃O₇ groups"}, {"frequency_cm-1": 174, "symmetry": "B2", "area_percent_of_strongest": 1, "kinetic_energy_and_motion": "O 85%; bends B₃O₇ groups"}, {"frequency_cm-1": 174, "symmetry": "A1", "area_percent_of_strongest": 6, "kinetic_energy_and_motion": "O 83%; bends B₃O₇ groups"}, {"frequency_cm-1": 185, "symmetry": "B1", "area_percent_of_strongest": "<1", "kinetic_energy_and_motion": "O 80%"}, {"frequency_cm-1": 188, "symmetry": "A2", "area_percent_of_strongest": "<1", "kinetic_energy_and_motion": "O 70%, Ge 22%"}, {"frequency_cm-1": 190, "symmetry": "A1", "area_percent_of_strongest": 2, "kinetic_energy_and_motion": "O 87%"}, {"frequency_cm-1": 190, "symmetry": "B2", "area_percent_of_strongest": 1, "kinetic_energy_and_motion": "O 87%; bends B₃O₇ groups"}, {"frequency_cm-1": 198, "symmetry": "B1", "area_percent_of_strongest": 5, "kinetic_energy_and_motion": "O 83%"}, {"frequency_cm-1": 201, "symmetry": "B2", "area_percent_of_strongest": "<1", "kinetic_energy_and_motion": "O 81%, Ge 15%; bends B₃O₇ groups"}, {"frequency_cm-1": 219, "symmetry": "A1", "area_percent_of_strongest": 9, "kinetic_energy_and_motion": "O 55%, Ge 39%"}, {"frequency_cm-1": 219, "symmetry": "B2", "area_percent_of_strongest": 5, "kinetic_energy_and_motion": "O 73%, Ge 18%"}, {"frequency_cm-1": 222, "symmetry": "A2", "area_percent_of_strongest": "<1", "kinetic_energy_and_motion": "O 89%"}, {"frequency_cm-1": 231, "symmetry": "A1", "area_percent_of_strongest": 23, "kinetic_energy_and_motion": "O 71%, Ge 22%"}, {"frequency_cm-1": 232, "symmetry": "B1", "area_percent_of_strongest": "<1", "kinetic_energy_and_motion": "O 82%"}, {"frequency_cm-1": 253, "symmetry": "B1", "area_percent_of_strongest": 2, "kinetic_energy_and_motion": "O 70%, Ge 20%"}, {"frequency_cm-1": 275, "symmetry": "B1", "area_percent_of_strongest": 2, "kinetic_energy_and_motion": "O 50%, Ge 44%"}, {"frequency_cm-1": 282, "symmetry": "A2", "area_percent_of_strongest": "<1", "kinetic_energy_and_motion": "O 54%, Ge 40%"}, {"frequency_cm-1": 287, "symmetry": "B2", "area_percent_of_strongest": "<1", "kinetic_energy_and_motion": "Ge 52%, O 41%"}, {"frequency_cm-1": 289, "symmetry": "B2", "area_percent_of_strongest": "<1", "kinetic_energy_and_motion": "O 50%, Ge 41%"}, {"frequency_cm-1": 300, "symmetry": "A2", "area_percent_of_strongest": 3, "kinetic_energy_and_motion": "Ge 50%, O 42%"}, {"frequency_cm-1": 301, "symmetry": "A1", "area_percent_of_strongest": 3, "kinetic_energy_and_motion": "O 48%, Ge 42%"}, {"frequency_cm-1": 321, "symmetry": "A2", "area_percent_of_strongest": 5, "kinetic_energy_and_motion": "O 70%, Ge 24%; bends B₃O₇ groups"}, {"frequency_cm-1": 324, "symmetry": "B2", "area_percent_of_strongest": 1, "kinetic_energy_and_motion": "O 68%, Ge 21%"}, {"frequency_cm-1": 324, "symmetry": "A1", "area_percent_of_strongest": 13, "kinetic_energy_and_motion": "O 69%, Ge 21%"}, {"frequency_cm-1": 343, "symmetry": "B1", "area_percent_of_strongest": "<1", "kinetic_energy_and_motion": "O 70%, Ge 21%; bends B₃O₇ groups"}, {"frequency_cm-1": 381, "symmetry": "B2", "area_percent_of_strongest": 1, "kinetic_energy_and_motion": "O 93%; bends B₃O₇ groups"}, {"frequency_cm-1": 384, "symmetry": "A1", "area_percent_of_strongest": 3, "kinetic_energy_and_motion": "O 95%; bends B₃O₇ groups"}, {"frequency_cm-1": 388, "symmetry": "B1", "area_percent_of_strongest": "<1", "kinetic_energy_and_motion": "O 90%; bends B₃O₇ groups"}, {"frequency_cm-1": 400, "symmetry": "A2", "area_percent_of_strongest": "<1", "kinetic_energy_and_motion": "O 94%; bends B₃O₇ groups"}, {"frequency_cm-1": 413, "symmetry": "B1", "area_percent_of_strongest": "<1", "kinetic_energy_and_motion": "O 92%; bends B₃O₇ groups"}, {"frequency_cm-1": 421, "symmetry": "A2", "area_percent_of_strongest": "<1", "kinetic_energy_and_motion": "O 87%; bends B₃O₇ groups"}, {"frequency_cm-1": 435, "symmetry": "B2", "area_percent_of_strongest": "<1", "kinetic_energy_and_motion": "O 91%; bends B₃O₇ groups"}, {"frequency_cm-1": 437, "symmetry": "A1", "area_percent_of_strongest": 100, "kinetic_energy_and_motion": "O 86%; bends B₃O₇ groups"}, {"frequency_cm-1": 444, "symmetry": "A1", "area_percent_of_strongest": "<1", "kinetic_energy_and_motion": "O 88%; bends B₃O₇ groups"}, {"frequency_cm-1": 446, "symmetry": "B1", "area_percent_of_strongest": "<1", "kinetic_energy_and_motion": "O 77%, B 15%; bends B₃O₇ groups"}, {"frequency_cm-1": 458, "symmetry": "A2", "area_percent_of_strongest": 2, "kinetic_energy_and_motion": "O 78%, B 19%; bends B₃O₇ groups"}, {"frequency_cm-1": 459, "symmetry": "B2", "area_percent_of_strongest": "<1", "kinetic_energy_and_motion": "O 75%, B 17%; bends B₃O₇ groups"}, {"frequency_cm-1": 474, "symmetry": "B2", "area_percent_of_strongest": 2, "kinetic_energy_and_motion": "O 83%; bends B₃O₇ groups"}, {"frequency_cm-1": 477, "symmetry": "A1", "area_percent_of_strongest": 11, "kinetic_energy_and_motion": "O 83%; bends B₃O₇ groups"}, {"frequency_cm-1": 479, "symmetry": "A2", "area_percent_of_strongest": "<1", "kinetic_energy_and_motion": "O 86%; bends B₃O₇ groups"}, {"frequency_cm-1": 479, "symmetry": "B1", "area_percent_of_strongest": 2, "kinetic_energy_and_motion": "O 80%; bends B₃O₇ groups"}, {"frequency_cm-1": 560, "symmetry": "A2", "area_percent_of_strongest": "<1", "kinetic_energy_and_motion": "O 87%; bends B₃O₇ groups"}, {"frequency_cm-1": 564, "symmetry": "B2", "area_percent_of_strongest": "<1", "kinetic_energy_and_motion": "O 92%; bends B₃O₇ groups"}, {"frequency_cm-1": 582, "symmetry": "B1", "area_percent_of_strongest": "<1", "kinetic_energy_and_motion": "O 82%, B 15%; bends B₃O₇ groups"}, {"frequency_cm-1": 584, "symmetry": "A1", "area_percent_of_strongest": 2, "kinetic_energy_and_motion": "O 86%; bends B₃O₇ groups"}, {"frequency_cm-1": 601, "symmetry": "A1", "area_percent_of_strongest": 17, "kinetic_energy_and_motion": "O 69%, B 31%; bends B₃O₇ groups"}, {"frequency_cm-1": 606, "symmetry": "B2", "area_percent_of_strongest": "<1", "kinetic_energy_and_motion": "O 68%, B 31%; bends B₃O₇ groups"}, {"frequency_cm-1": 609, "symmetry": "A2", "area_percent_of_strongest": "<1", "kinetic_energy_and_motion": "O 69%, B 29%; bends B₃O₇ groups"}, {"frequency_cm-1": 616, "symmetry": "B1", "area_percent_of_strongest": "<1", "kinetic_energy_and_motion": "O 72%, B 26%; bends B₃O₇ groups"}, {"frequency_cm-1": 630, "symmetry": "A2", "area_percent_of_strongest": 3, "kinetic_energy_and_motion": "B 71%, O 26%; bends B₃O₇ groups"}, {"frequency_cm-1": 631, "symmetry": "A1", "area_percent_of_strongest": "<1", "kinetic_energy_and_motion": "B 72%, O 24%; bends B₃O₇ groups"}, {"frequency_cm-1": 645, "symmetry": "B1", "area_percent_of_strongest": "<1", "kinetic_energy_and_motion": "B 60%, O 36%; bends B₃O₇ groups"}, {"frequency_cm-1": 650, "symmetry": "B2", "area_percent_of_strongest": "<1", "kinetic_energy_and_motion": "B 59%, O 35%; bends B₃O₇ groups"}, {"frequency_cm-1": 665, "symmetry": "B2", "area_percent_of_strongest": "<1", "kinetic_energy_and_motion": "B 57%, O 41%; bends B₃O₇ groups"}, {"frequency_cm-1": 674, "symmetry": "B1", "area_percent_of_strongest": "<1", "kinetic_energy_and_motion": "B 52%, O 45%; bends B₃O₇ groups"}, {"frequency_cm-1": 677, "symmetry": "A2", "area_percent_of_strongest": "<1", "kinetic_energy_and_motion": "O 59%, B 34%; bends B₃O₇ groups"}, {"frequency_cm-1": 680, "symmetry": "A1", "area_percent_of_strongest": 4, "kinetic_energy_and_motion": "O 58%, B 33%; bends B₃O₇ groups"}, {"frequency_cm-1": 688, "symmetry": "B2", "area_percent_of_strongest": 2, "kinetic_energy_and_motion": "O 58%, B 36%; bends B₃O₇ groups"}, {"frequency_cm-1": 693, "symmetry": "B1", "area_percent_of_strongest": "<1", "kinetic_energy_and_motion": "O 78%, B 19%; bends B₃O₇ groups"}, {"frequency_cm-1": 694, "symmetry": "A1", "area_percent_of_strongest": 5, "kinetic_energy_and_motion": "O 64%, B 31%; bends B₃O₇ groups"}, {"frequency_cm-1": 697, "symmetry": "A2", "area_percent_of_strongest": "<1", "kinetic_energy_and_motion": "O 66%, B 27%; bends B₃O₇ groups"}, {"frequency_cm-1": 705, "symmetry": "A2", "area_percent_of_strongest": "<1", "kinetic_energy_and_motion": "O 64%, B 33%"}, {"frequency_cm-1": 708, "symmetry": "B1", "area_percent_of_strongest": "<1", "kinetic_energy_and_motion": "O 51%, B 46%; bends B₃O₇ groups"}, {"frequency_cm-1": 709, "symmetry": "B2", "area_percent_of_strongest": "<1", "kinetic_energy_and_motion": "O 67%, B 32%; bends B₃O₇ groups"}, {"frequency_cm-1": 716, "symmetry": "A1", "area_percent_of_strongest": 3, "kinetic_energy_and_motion": "O 59%, B 37%; bends B₃O₇ groups"}, {"frequency_cm-1": 724, "symmetry": "B2", "area_percent_of_strongest": "<1", "kinetic_energy_and_motion": "O 77%; stretches Ge–O"}, {"frequency_cm-1": 739, "symmetry": "A2", "area_percent_of_strongest": "<1", "kinetic_energy_and_motion": "O 62%, B 29%; bends B₃O₇ groups"}, {"frequency_cm-1": 746, "symmetry": "B1", "area_percent_of_strongest": 1, "kinetic_energy_and_motion": "O 70%, Ge 21%; stretches Ge–O"}, {"frequency_cm-1": 747, "symmetry": "A1", "area_percent_of_strongest": "<1", "kinetic_energy_and_motion": "O 68%, Ge 21%; stretches Ge–O"}, {"frequency_cm-1": 763, "symmetry": "B1", "area_percent_of_strongest": "<1", "kinetic_energy_and_motion": "O 91%"}, {"frequency_cm-1": 766, "symmetry": "A2", "area_percent_of_strongest": 1, "kinetic_energy_and_motion": "O 89%; bends B₃O₇ groups"}, {"frequency_cm-1": 769, "symmetry": "B2", "area_percent_of_strongest": "<1", "kinetic_energy_and_motion": "O 87%; bends B₃O₇ groups"}, {"frequency_cm-1": 773, "symmetry": "A1", "area_percent_of_strongest": 23, "kinetic_energy_and_motion": "O 87%; bends B₃O₇ groups"}, {"frequency_cm-1": 845, "symmetry": "A1", "area_percent_of_strongest": 68, "kinetic_energy_and_motion": "O 72%, B 28%; bends B₃O₇ groups"}, {"frequency_cm-1": 870, "symmetry": "B2", "area_percent_of_strongest": "<1", "kinetic_energy_and_motion": "O 64%, B 30%; stretches Ge–O"}, {"frequency_cm-1": 875, "symmetry": "A2", "area_percent_of_strongest": 6, "kinetic_energy_and_motion": "O 74%, B 19%; bends B₃O₇ groups"}, {"frequency_cm-1": 878, "symmetry": "B1", "area_percent_of_strongest": "<1", "kinetic_energy_and_motion": "O 72%, B 18%; bends B₃O₇ groups"}, {"frequency_cm-1": 895, "symmetry": "A1", "area_percent_of_strongest": 2, "kinetic_energy_and_motion": "B 57%, O 42%; stretches B–O"}, {"frequency_cm-1": 898, "symmetry": "A2", "area_percent_of_strongest": "<1", "kinetic_energy_and_motion": "B 58%, O 41%; stretches B–O"}, {"frequency_cm-1": 900, "symmetry": "B2", "area_percent_of_strongest": "<1", "kinetic_energy_and_motion": "B 55%, O 45%; stretches B–O"}, {"frequency_cm-1": 903, "symmetry": "B1", "area_percent_of_strongest": "<1", "kinetic_energy_and_motion": "B 54%, O 46%; stretches B–O"}, {"frequency_cm-1": 927, "symmetry": "B2", "area_percent_of_strongest": "<1", "kinetic_energy_and_motion": "O 76%, B 19%; stretches B–O"}, {"frequency_cm-1": 933, "symmetry": "A1", "area_percent_of_strongest": 19, "kinetic_energy_and_motion": "O 75%, B 23%; stretches B–O"}, {"frequency_cm-1": 953, "symmetry": "A2", "area_percent_of_strongest": 4, "kinetic_energy_and_motion": "O 83%; stretches B–O symmetrically"}, {"frequency_cm-1": 961, "symmetry": "B1", "area_percent_of_strongest": "<1", "kinetic_energy_and_motion": "O 76%, B 24%; stretches B–O"}, {"frequency_cm-1": 970, "symmetry": "B1", "area_percent_of_strongest": "<1", "kinetic_energy_and_motion": "B 64%, O 36%; stretches B–O antisymmetrically"}, {"frequency_cm-1": 977, "symmetry": "A1", "area_percent_of_strongest": 3, "kinetic_energy_and_motion": "B 69%, O 31%; stretches B–O antisymmetrically"}, {"frequency_cm-1": 1003, "symmetry": "B2", "area_percent_of_strongest": "<1", "kinetic_energy_and_motion": "O 58%, B 42%; stretches B–O"}, {"frequency_cm-1": 1025, "symmetry": "B1", "area_percent_of_strongest": "<1", "kinetic_energy_and_motion": "B 55%, O 45%; stretches B–O"}, {"frequency_cm-1": 1030, "symmetry": "A1", "area_percent_of_strongest": 4, "kinetic_energy_and_motion": "O 54%, B 45%; stretches B–O"}, {"frequency_cm-1": 1031, "symmetry": "A2", "area_percent_of_strongest": 2, "kinetic_energy_and_motion": "B 56%, O 43%; stretches B–O"}, {"frequency_cm-1": 1053, "symmetry": "A2", "area_percent_of_strongest": "<1", "kinetic_energy_and_motion": "B 65%, O 35%; stretches B–O"}, {"frequency_cm-1": 1071, "symmetry": "B2", "area_percent_of_strongest": 1, "kinetic_energy_and_motion": "O 80%, B 19%; stretches B–O antisymmetrically"}, {"frequency_cm-1": 1071, "symmetry": "A1", "area_percent_of_strongest": 1, "kinetic_energy_and_motion": "O 83%, B 16%; stretches B–O"}, {"frequency_cm-1": 1072, "symmetry": "A2", "area_percent_of_strongest": "<1", "kinetic_energy_and_motion": "O 82%, B 17%; stretches B–O"}, {"frequency_cm-1": 1080, "symmetry": "B1", "area_percent_of_strongest": "<1", "kinetic_energy_and_motion": "O 78%, B 21%; stretches B–O"}, {"frequency_cm-1": 1099, "symmetry": "B2", "area_percent_of_strongest": "<1", "kinetic_energy_and_motion": "B 65%, O 35%; stretches B–O"}, {"frequency_cm-1": 1222, "symmetry": "A1", "area_percent_of_strongest": "<1", "kinetic_energy_and_motion": "B 62%, O 38%; stretches B–O antisymmetrically"}, {"frequency_cm-1": 1230, "symmetry": "A2", "area_percent_of_strongest": "<1", "kinetic_energy_and_motion": "B 62%, O 38%; stretches B–O antisymmetrically"}, {"frequency_cm-1": 1232, "symmetry": "B2", "area_percent_of_strongest": "<1", "kinetic_energy_and_motion": "B 63%, O 37%; stretches B–O"}, {"frequency_cm-1": 1245, "symmetry": "B1", "area_percent_of_strongest": "<1", "kinetic_energy_and_motion": "B 63%, O 37%; stretches B–O"}, {"frequency_cm-1": 1347, "symmetry": "A1", "area_percent_of_strongest": 2, "kinetic_energy_and_motion": "B 74%, O 26%; stretches B–O"}, {"frequency_cm-1": 1353, "symmetry": "A2", "area_percent_of_strongest": "<1", "kinetic_energy_and_motion": "B 74%, O 26%; stretches B–O"}, {"frequency_cm-1": 1356, "symmetry": "B2", "area_percent_of_strongest": "<1", "kinetic_energy_and_motion": "B 74%, O 26%; stretches B–O"}, {"frequency_cm-1": 1361, "symmetry": "B1", "area_percent_of_strongest": "<1", "kinetic_energy_and_motion": "B 74%, O 26%; stretches B–O"}, {"frequency_cm-1": 1375, "symmetry": "B1", "area_percent_of_strongest": "<1", "kinetic_energy_and_motion": "B 71%, O 29%; stretches B–O"}, {"frequency_cm-1": 1380, "symmetry": "B2", "area_percent_of_strongest": "<1", "kinetic_energy_and_motion": "B 71%, O 29%; stretches B–O"}, {"frequency_cm-1": 1382, "symmetry": "A2", "area_percent_of_strongest": "<1", "kinetic_energy_and_motion": "B 71%, O 29%; stretches B–O"}, {"frequency_cm-1": 1387, "symmetry": "A1", "area_percent_of_strongest": "<1", "kinetic_energy_and_motion": "B 71%, O 29%; stretches B–O"}, {"frequency_cm-1": 1428, "symmetry": "A1", "area_percent_of_strongest": 6, "kinetic_energy_and_motion": "B 73%, O 27%; stretches B–O"}, {"frequency_cm-1": 1458, "symmetry": "B2", "area_percent_of_strongest": "<1", "kinetic_energy_and_motion": "B 71%, O 29%; stretches B–O"}, {"frequency_cm-1": 1463, "symmetry": "A2", "area_percent_of_strongest": "<1", "kinetic_energy_and_motion": "B 71%, O 28%; stretches B–O"}, {"frequency_cm-1": 1494, "symmetry": "B1", "area_percent_of_strongest": "<1", "kinetic_energy_and_motion": "B 71%, O 29%; stretches B–O"}], "optical_modes_by_where_symmetry_allows_them": {"Raman": "36A2", "Raman and infrared": "35A1 + 35B1 + 35B2"}, "mean_electronic_permittivity": 2.47}, "ground_state": {"method": "r²SCAN", "program": "dft", "energy_above_hull_meV_per_atom": 0, "magnetic_order": "none"}, "notes_on_the_results": {"notes": ["Its lines under 50 cm⁻¹ aren't counted among the strongest, in the shares or in the efficiencies. They lie close to the laser's own line, and their areas go nearly as the inverse square of an unsure frequency. As calculated, and in percent of the strongest line above 50 cm⁻¹, the area is under 1 at 42 cm⁻¹.", "The line at 845 cm⁻¹ is 68% as strong as the strongest, so the calculation's error could make them change places.", "In the vibration at 437 cm⁻¹, with the largest move of an atom taken as 0.1 Å, the first-order changes of length include 0.00 to +0.04 Å for B–O (1.35 to 1.49 Å long, and changing most at 1.49), +0.02 to +0.03 Å for Ge–O (1.73 to 1.77 Å long, and changing most at 1.76) and −0.09 to +0.04 Å for Rb–O (2.87 to 3.35 Å long, and changing most at 3.06).", "For the three strongest lines above 50 cm⁻¹, the sites with at least 15% of the kinetic energy are: O4 (28%), O7 (23%) and O2 (19%) in the A1 line at 437 cm⁻¹; B1 (23%), O2 (21%), O4 (17%) and O5 (15%) in the A1 line at 845 cm⁻¹; Rb (41%) and Ge (21%) in the A1 line at 75 cm⁻¹. An element's sites are numbered in the structure's order.", "Polar modes are given at their transverse frequencies, with only the Raman area that is scattered within about 15 cm⁻¹ of those. Their longitudinal and oblique waves scatter at other frequencies, up to 1525 cm⁻¹, and are left out of the lines, the total and the shares."]}, "run_times": {"this_property": ["r²SCAN DFPT Γ-point phonons, permittivity and Born charges with their ground state (48 atoms, 16 k-points, further k-points of its own for the field's response): 6.8 min on 4 vCPUs (Intel Xeon 6975P-C).", "r²SCAN DFPT Raman tensors and χ⁽²⁾ with their ground state (48 atoms, 12 k-points, further k-points of its own for the field's response): 5.1 min on 16 vCPUs (Intel Xeon).", "Together these used 1.8 vCPU-hours."]}}